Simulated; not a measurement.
{"material": "amorphous Si₀.₈Al₀.₂O₁.₉ on monolayer MoTe₂", "family": "amorphous insulators on monolayer channels", "design": {"channel": "MoTe2", "host": "Si", "guest": "Al", "share": 0.2, "nitrogen": 0}, "what": "one periodic stack of amorphous Si₀.₈Al₀.₂O₁.₉ and monolayer MoTe₂, with two interfaces", "formula": "Al12Mo12H8O118Si48Te24", "method": "A stack is periodic, with one perfect trigonal prismatic sheet of 12 formula units between the two faces of a film of the insulator. The film was melted and quenched alone by the learned potential PET-MAD, with every mass set to 25 u, and four hydrogens on each face, which extra anions balance (two H₂O in an oxide). Restraints kept it within 21 Å, the anions apart, and each hydrogen on an anion near its face. That potential, with D3's dispersion, laid the sheet on the film and set the stack's height. Then r²SCAN+rVV10 relaxed its atoms for up to about eight steps at Γ, and r²SCAN at one other k-point lined up the sheet and the film's middle by the potentials at their atoms. The insulator's edges are medians over 6 cells of the glass alone, which PET-MAD quenched and r²SCAN relaxed. They are from PBE0 with 1/ε∞ of exact exchange, in one snapshot of PET-MAD's zero-point and 300 K vibrations. The sheet is cut from the 2H crystal, as r²SCAN+rVV10 relaxes that. Its edges are the free sheet's in HSE06, each moved as spin–orbit coupling moves r²SCAN's. The code is our DFT code, but for the crystal, the spin–orbit shifts and the glass's ε∞, which are VASP's.", "check_against_measurements": {"summary": "This method failed its check, against 20 barriers for holes by photoemission on MoS₂ and WS₂ of one or more layers. A change of insulator was 1.31 eV off (root mean square), where 0.5 was allowed and predicting no change gives 1.28. The values were 1.0 eV off, and the worst, one each of TiO₂ and ZnO, 2.5 eV. Three changes of channel on silica were 0.95 eV off, against 0.57. Six conduction edges by internal photoemission were from 0.4 eV too low to 1.4 eV too high. These figures are from before hydrogen was tethered to the anions in the melt. The channel's gap, which the barrier for electrons subtracts, is unchecked, as are the density, the permittivity and the bonds.", "properties": {}}, "caveats": ["The barriers rest on the dipoles of the film's faces, which the potential and the assumed amount of hydrogen set, and the standard errors leave that out. The potential feels no long-range field, and nothing keeps a film unpolarised. So a stack's barriers are for the film's middle, between faces whose own can differ by 2 eV. An insulator that is grown on a sheet may meet it quite differently, and its screening of the sheet's gap isn't included.", "A stack has a gap if r²SCAN gives it over 0.3 eV at its one k-point. The others are averaged in, and the mean is unsound if they are the majority.", "By our own rule, a cell is partly crystallised if its cations' strongest Bragg peak is over half a perfect crystal's. Glassy ones have 0.15 to 0.4 of it, and some lie between.", "The hybrid's gaps of these glasses can miss those of real films by about 2 eV either way. Silica's is 9.9 eV against a measured 8.9 (Afanas'ev and Stesmans, 2000).", "The quick quench leaves defects in some films, such as molecules of water, or silicon with under four anions."], "against_photoemission": "This very pair wasn't compared. In the check's SiO₂ on multilayer MoTe₂, the insulator's conduction edge over the channel's valence edge is 0.28 eV below one group's measured value. This design may miss by another amount.", "this_stack": {"electron_barrier_ev": 1.63, "hole_barrier_ev": 5.973, "r2scan_gap_at_one_k_point_ev": 1.512}, "mean_of_all_stacks": {"electron_barrier_ev": 2.164, "hole_barrier_ev": 5.44, "percent_with_a_gap": 100.0}, "partly_crystallised": false, "strongest_bragg_peak_of_the_cations": 0.199, "closest_pair_across_without_hydrogen": {"atoms": "Te–Al", "angstrom": 2.81}, "hydrogens_on_no_anion": 0, "oxygens_with_two_or_more_hydrogens": 1, "silicons_with_under_four_anions": 0, "quench_ps": 13.8, "structure_from_learned_potential": {"lattice_angstrom": [[12.271, 0.0, 0.0], [-6.135, 10.627, 0.0], [0.0, 0.0, 28.833]], "sites_fractional": [["Mo", 0.1415, 0.6363, 0.0628], ["Te", 0.8103, 0.3057, 0.0009], ["Te", 0.8066, 0.3018, 0.1246], ["Mo", 0.3064, 0.9688, 0.0607], ["Te", 0.9747, 0.637, 0.001], ["Te", 0.9766, 0.6374, 0.1261], ["Mo", 0.1435, 0.1376, 0.0637], ["Te", 0.8085, 0.8037, 0.0019], ["Te", 0.8096, 0.8042, 0.126], ["Mo", 0.3081, 0.4708, 0.0641], ["Te", 0.9752, 0.1373, 0.0021], ["Te", 0.9766, 0.1387, 0.1259], ["Mo", 0.4752, 0.8038, 0.0624], ["Te", 0.1426, 0.4702, 0.0009], ["Te", 0.1416, 0.472, 0.1268], ["Mo", 0.4757, 0.3054, 0.0633], ["Te", 0.1395, 0.9701, 0.9998], ["Te", 0.1446, 0.9705, 0.1254], ["Mo", 0.6417, 0.6367, 0.0642], ["Te", 0.3091, 0.305, 0.0014], ["Te", 0.3095, 0.3046, 0.1263], ["Mo", 0.8088, 0.9708, 0.0639], ["Te", 0.4753, 0.6356, 0.0014], ["Te", 0.4745, 0.6385, 0.1262], ["Mo", 0.6426, 0.1367, 0.0614], ["Te", 0.3079, 0.8015, 0.9996], ["Te", 0.308, 0.8044, 0.1235], ["Mo", 0.8086, 0.4707, 0.0637], ["Te", 0.4755, 0.1389, 0.9996], ["Te", 0.4731, 0.1336, 0.122], ["Mo", 0.9765, 0.8045, 0.0636], ["Te", 0.6424, 0.4705, 0.0016], ["Te", 0.6416, 0.4698, 0.1266], ["Mo", 0.9762, 0.3056, 0.0637], ["Te", 0.6432, 0.9695, 0.0], ["Te", 0.6407, 0.9709, 0.125], ["Si", 0.0594, 0.4309, 0.7859], ["O", 0.6256, 0.46, 0.7379], ["O", 0.1792, 0.283, 0.3057], ["O", 0.5366, 0.4909, 0.4087], ["Si", 0.498, 0.2887, 0.8575], ["Si", 0.9445, 0.4621, 0.7074], ["Si", 0.3919, 0.4264, 0.3902], ["Si", 0.5375, 0.1091, 0.8001], ["Si", 0.8171, 0.2028, 0.4392], ["O", 0.7692, 0.205, 0.5671], ["Si", 0.2763, 0.0374, 0.4561], ["O", 0.2583, 0.2447, 0.7343], ["Si", 0.3323, 0.8776, 0.3375], ["O", 0.5152, 0.5805, 0.5865], ["O", 0.936, 0.6649, 0.8718], ["Si", 0.2364, 0.1592, 0.4045], ["O", 0.0445, 0.3107, 0.8142], ["O", 0.1318, 0.4722, 0.4733], ["O", 0.8864, 0.9407, 0.6804], ["O", 0.376, 0.2334, 0.8897], ["Si", 0.0838, 0.1456, 0.3259], ["Si", 0.3046, 0.8336, 0.8078], ["Si", 0.6214, 0.0349, 0.3039], ["O", 0.9841, 0.9807, 0.4822], ["O", 0.229, 0.8301, 0.7594], ["O", 0.5743, 0.2563, 0.2175], ["Si", 0.9167, 0.7564, 0.5874], ["O", 0.1104, 0.5872, 0.6018], ["O", 0.735, 0.1987, 0.6751], ["Al", 0.1521, 0.7184, 0.2593], ["O", 0.3922, 0.0666, 0.6127], ["O", 0.2025, 0.7874, 0.848], ["O", 0.8237, 0.613, 0.3757], ["O", 0.7375, 0.0096, 0.6176], ["O", 0.311, 0.992, 0.6916], ["Si", 0.2393, 0.2381, 0.6782], ["Si", 0.0771, 0.2233, 0.8456], ["O", 0.831, 0.6653, 0.7081], ["O", 0.6634, 0.1383, 0.4355], ["O", 0.3002, 0.4277, 0.4304], ["O", 0.5593, 0.7441, 0.7525], ["Si", 0.1014, 0.9074, 0.3055], ["Si", 0.64, 0.6484, 0.6194], ["Si", 0.6669, 0.8918, 0.7606], ["O", 0.489, 0.714, 0.2805], ["O", 0.2427, 0.0468, 0.7729], ["O", 0.9704, 0.569, 0.438], ["O", 0.4759, 0.9829, 0.3199], ["O", 0.8666, 0.3283, 0.2265], ["O", 0.3409, 0.5199, 0.5156], ["O", 0.851, 0.3332, 0.8839], ["O", 0.9285, 0.864, 0.8323], ["Si", 0.9238, 0.4248, 0.2713], ["O", 0.3884, 0.3904, 0.2596], ["Al", 0.9959, 0.4768, 0.4756], ["Si", 0.449, 0.2179, 0.6195], ["O", 0.3501, 0.2806, 0.3803], ["O", 0.4191, 0.0633, 0.4628], ["O", 0.0065, 0.8682, 0.6241], ["O", 0.7362, 0.1577, 0.328], ["Si", 0.3735, 0.9565, 0.6484], ["O", 0.3557, 0.7351, 0.8004], ["O", 0.0257, 0.5672, 0.262], ["O", 0.894, 0.2636, 0.3924], ["O", 0.2587, 0.163, 0.4617], ["O", 0.2916, 0.8107, 0.6332], ["Si", 0.9643, 0.5303, 0.5884], ["O", 0.2005, 0.3461, 0.6696], ["O", 0.9444, 0.1341, 0.3254], ["Al", 0.6662, 0.4709, 0.7948], ["O", 0.7097, 0.4136, 0.5556], ["Si", 0.8733, 0.6178, 0.4271], ["O", 0.4895, 0.212, 0.8094], ["Si", 0.0164, 0.9503, 0.6687], ["Si", 0.4919, 0.7469, 0.8028], ["O", 0.4575, 0.2738, 0.5688], ["O", 0.6083, 0.2359, 0.5066], ["O", 0.9648, 0.3572, 0.3106], ["O", 0.018, 0.4067, 0.6769], ["O", 0.1661, 0.9195, 0.4837], ["Si", 0.59, 0.7788, 0.3219], ["O", 0.6546, 0.6315, 0.9097], ["O", 0.0708, 0.8797, 0.7118], ["Si", 0.4323, 0.6215, 0.5533], ["Al", 0.5959, 0.5944, 0.8551], ["O", 0.7433, 0.5227, 0.4556], ["O", 0.3645, 0.2565, 0.652], ["O", 0.8557, 0.3186, 0.4764], ["O", 0.2541, 0.508, 0.2711], ["Al", 0.7429, 0.9123, 0.6581], ["O", 0.5938, 0.2781, 0.64], ["O", 0.771, 0.7198, 0.5898], ["Si", 0.1888, 0.1439, 0.7746], ["O", 0.5731, 0.2935, 0.4236], ["O", 0.6392, 0.7537, 0.6523], ["O", 0.0247, 0.6116, 0.7074], ["O", 0.5302, 0.741, 0.5244], ["Al", 0.9789, 0.7132, 0.7283], ["O", 0.6165, 0.3001, 0.887], ["O", 0.5019, 0.6541, 0.8388], ["O", 0.5111, 0.9852, 0.6654], ["O", 0.6244, 0.1002, 0.2525], ["O", 0.3565, 0.9648, 0.2175], ["Si", 0.8705, 0.0088, 0.4905], ["O", 0.5963, 0.9029, 0.8069], ["O", 0.2362, 0.9281, 0.327], ["O", 0.1978, 0.2139, 0.8237], ["O", 0.1077, 0.1367, 0.3814], ["Al", 0.3351, 0.6699, 0.2678], ["O", 0.6943, 0.7384, 0.3285], ["O", 0.529, 0.4014, 0.4934], ["O", 0.7837, 0.4083, 0.2851], ["O", 0.1116, 0.0463, 0.2973], ["Si", 0.8879, 0.2258, 0.3381], ["O", 0.121, 0.2764, 0.8973], ["O", 0.2721, 0.7236, 0.2233], ["O", 0.5303, 0.8758, 0.4517], ["O", 0.936, 0.7612, 0.4479], ["O", 0.2488, 0.0323, 0.4005], ["O", 0.7356, 0.6327, 0.8176], ["Al", 0.7812, 0.3264, 0.5318], ["O", 0.9282, 0.6353, 0.6017], ["Si", 0.435, 0.783, 0.4119], ["O", 0.9755, 0.8359, 0.3352], ["O", 0.3778, 0.4848, 0.3422], ["O", 0.7566, 0.4109, 0.8149], ["O", 0.3432, 0.6547, 0.4394], ["Si", 0.6051, 0.8696, 0.4965], ["O", 0.9725, 0.8024, 0.5371], ["O", 0.5142, 0.765, 0.3708], ["Si", 0.5732, 0.34, 0.5329], ["O", 0.6658, 0.1643, 0.8303], ["Si", 0.6257, 0.0714, 0.6992], ["O", 0.6598, 0.9291, 0.307], ["O", 0.4201, 0.9752, 0.8152], ["O", 0.5746, 0.1028, 0.7461], ["Si", 0.887, 0.7174, 0.8305], ["O", 0.2552, 0.587, 0.668], ["O", 0.0386, 0.0519, 0.7669], ["O", 0.8664, 0.1102, 0.4556], ["Al", 0.0553, 0.6595, 0.8382], ["Si", 0.1646, 0.4492, 0.6901], ["O", 0.2695, 0.745, 0.3075], ["O", 0.9527, 0.0832, 0.8447], ["O", 0.8183, 0.6314, 0.2789], ["O", 0.074, 0.534, 0.8234], ["O", 0.5378, 0.4311, 0.8361], ["O", 0.9736, 0.7005, 0.7895], ["O", 0.8742, 0.062, 0.5427], ["Si", 0.0136, 0.8652, 0.4863], ["Si", 0.7295, 0.3053, 0.8536], ["O", 0.1292, 0.0946, 0.6659], ["O", 0.7916, 0.4306, 0.6907], ["O", 0.6335, 0.9836, 0.5321], ["O", 0.3534, 0.8438, 0.3902], ["O", 0.1693, 0.4629, 0.7469], ["O", 0.9299, 0.396, 0.7573], ["O", 0.9434, 0.4788, 0.5354], ["O", 0.8617, 0.4014, 0.6163], ["Si", 0.7171, 0.5297, 0.6955], ["O", 0.6462, 0.5355, 0.6496], ["Si", 0.7543, 0.0673, 0.5662], ["O", 0.738, 0.8797, 0.4822], ["Al", 0.7118, 0.2826, 0.2446], ["O", 0.8035, 0.921, 0.7749], ["Si", 0.562, 0.1766, 0.4538], ["O", 0.0889, 0.8192, 0.2604], ["Si", 0.5981, 0.4314, 0.4425], ["Si", 0.9285, 0.9793, 0.8053], ["Si", 0.7384, 0.3161, 0.6473], ["Al", 0.8215, 0.7131, 0.3341], ["O", 0.3506, 0.6633, 0.5857], ["Si", 0.2991, 0.4185, 0.2939], ["Si", 0.2771, 0.5186, 0.465], ["Si", 0.2188, 0.9418, 0.7346], ["Si", 0.2525, 0.6635, 0.6221], ["Al", 0.4947, 0.0963, 0.2229], ["O", 0.6853, 0.9759, 0.7123], ["H", 0.7976, 0.5395, 0.2827], ["H", 0.3371, 0.875, 0.219], ["H", 0.902, 0.6763, 0.2649], ["H", 0.4728, 0.4593, 0.256], ["H", 0.9326, 0.3857, 0.8702], ["H", 0.0647, 0.2287, 0.9225], ["H", 0.3009, 0.2276, 0.8763], ["H", 0.7211, 0.6152, 0.9179]]}, "structure_after_r2scan": {"lattice_angstrom": [[12.271, 0.0, 0.0], [-6.135, 10.627, 0.0], [0.0, 0.0, 28.833]], "sites_fractional": [["Mo", 0.2038, 0.6015, 0.0621], ["Te", 0.8718, 0.2675, 0.998], ["Te", 0.8675, 0.2664, 0.1241], ["Mo", 0.3611, 0.9286, 0.0604], ["Te", 0.0353, 0.6014, 0.0001], ["Te", 0.0332, 0.6004, 0.1236], ["Mo", 0.2051, 0.1008, 0.0617], ["Te", 0.8675, 0.7684, 0.9988], ["Te", 0.8672, 0.7677, 0.1246], ["Mo", 0.363, 0.4309, 0.063], ["Te", 0.0349, 0.1003, 0.0013], ["Te", 0.0351, 0.1009, 0.1233], ["Mo", 0.5341, 0.773, 0.0615], ["Te", 0.2024, 0.4357, 0.9995], ["Te", 0.2003, 0.4352, 0.126], ["Mo", 0.5349, 0.2739, 0.0613], ["Te", 0.199, 0.9339, 0.9979], ["Te", 0.1992, 0.9324, 0.1244], ["Mo", 0.7032, 0.6024, 0.0613], ["Te", 0.3669, 0.2694, 0.9991], ["Te", 0.3683, 0.2676, 0.1252], ["Mo", 0.864, 0.9311, 0.0617], ["Te", 0.5299, 0.6004, 0.0017], ["Te", 0.534, 0.6033, 0.1234], ["Mo", 0.707, 0.1002, 0.06], ["Te", 0.3661, 0.7664, 0.9982], ["Te", 0.3676, 0.769, 0.1246], ["Mo", 0.8655, 0.431, 0.0608], ["Te", 0.5342, 0.1018, 0.0], ["Te", 0.5347, 0.0995, 0.119], ["Mo", 0.0333, 0.77, 0.0614], ["Te", 0.7018, 0.4365, 0.9983], ["Te", 0.7029, 0.4369, 0.1239], ["Mo", 0.036, 0.2713, 0.062], ["Te", 0.7014, 0.9326, 0.9977], ["Te", 0.7012, 0.9349, 0.1245], ["Si", 0.0356, 0.4203, 0.7824], ["O", 0.624, 0.4449, 0.7336], ["O", 0.1734, 0.3045, 0.3117], ["O", 0.5272, 0.5136, 0.4145], ["Si", 0.4754, 0.2754, 0.8503], ["Si", 0.9308, 0.4544, 0.7003], ["Si", 0.3852, 0.4463, 0.3928], ["Si", 0.5304, 0.1015, 0.7977], ["Si", 0.8093, 0.2224, 0.4405], ["O", 0.7324, 0.2169, 0.5802], ["Si", 0.2714, 0.0626, 0.4602], ["O", 0.2453, 0.2393, 0.7388], ["Si", 0.3246, 0.9001, 0.3389], ["O", 0.514, 0.5899, 0.5841], ["O", 0.9216, 0.6539, 0.8682], ["Si", 0.2324, 0.1818, 0.4076], ["O", 0.0071, 0.292, 0.808], ["O", 0.1253, 0.4949, 0.4739], ["O", 0.8824, 0.9443, 0.6779], ["O", 0.3411, 0.2142, 0.8743], ["Si", 0.0758, 0.1669, 0.3304], ["Si", 0.2922, 0.8257, 0.8062], ["Si", 0.613, 0.0569, 0.3055], ["O", 0.9739, 0.0019, 0.4889], ["O", 0.2163, 0.8232, 0.7577], ["O", 0.5636, 0.2659, 0.2132], ["Si", 0.9146, 0.7653, 0.5879], ["O", 0.1138, 0.5973, 0.6], ["O", 0.7366, 0.1956, 0.6722], ["Al", 0.1402, 0.7385, 0.2607], ["O", 0.3746, 0.0659, 0.6145], ["O", 0.1895, 0.7814, 0.8458], ["O", 0.8085, 0.6345, 0.3784], ["O", 0.7256, 0.0077, 0.6165], ["O", 0.3084, 0.9989, 0.6962], ["Si", 0.2375, 0.2392, 0.6821], ["Si", 0.0292, 0.204, 0.8431], ["O", 0.8224, 0.6541, 0.7032], ["O", 0.6558, 0.1594, 0.4382], ["O", 0.289, 0.4437, 0.4321], ["O", 0.534, 0.7323, 0.7471], ["Si", 0.0932, 0.928, 0.3075], ["Si", 0.6343, 0.6486, 0.6195], ["Si", 0.6492, 0.8757, 0.7554], ["O", 0.4757, 0.7295, 0.2817], ["O", 0.2193, 0.0367, 0.7763], ["O", 0.9552, 0.5847, 0.4384], ["O", 0.4693, 0.0062, 0.3233], ["O", 0.8564, 0.363, 0.2256], ["O", 0.3352, 0.5417, 0.5162], ["O", 0.8251, 0.3127, 0.8877], ["O", 0.9112, 0.8517, 0.8286], ["Si", 0.9079, 0.447, 0.2732], ["O", 0.3745, 0.412, 0.2614], ["Al", 0.9866, 0.4936, 0.4743], ["Si", 0.4429, 0.2189, 0.6215], ["O", 0.347, 0.3014, 0.3832], ["O", 0.4145, 0.0899, 0.4686], ["O", 0.0077, 0.8782, 0.6232], ["O", 0.7245, 0.1704, 0.335], ["Si", 0.3642, 0.961, 0.6513], ["O", 0.343, 0.7271, 0.7997], ["O", 0.008, 0.5921, 0.2692], ["O", 0.8884, 0.2938, 0.3953], ["O", 0.2536, 0.1879, 0.4651], ["O", 0.2815, 0.8136, 0.6382], ["Si", 0.9695, 0.5465, 0.5875], ["O", 0.201, 0.3473, 0.671], ["O", 0.9371, 0.1569, 0.3309], ["Al", 0.6574, 0.4563, 0.7912], ["O", 0.7038, 0.4338, 0.5608], ["Si", 0.8638, 0.6418, 0.4287], ["O", 0.4818, 0.2047, 0.8023], ["Si", 0.0137, 0.9536, 0.6692], ["Si", 0.4782, 0.7369, 0.7997], ["O", 0.4494, 0.2819, 0.572], ["O", 0.6091, 0.2604, 0.5101], ["O", 0.9479, 0.3731, 0.3107], ["O", 0.0106, 0.3983, 0.6734], ["O", 0.1597, 0.9455, 0.4877], ["Si", 0.5799, 0.7998, 0.3215], ["O", 0.6474, 0.614, 0.9041], ["O", 0.062, 0.876, 0.7106], ["Si", 0.4304, 0.6374, 0.5545], ["Al", 0.5854, 0.5812, 0.8507], ["O", 0.7366, 0.5531, 0.4602], ["O", 0.3657, 0.2591, 0.6575], ["O", 0.8493, 0.331, 0.4816], ["O", 0.2381, 0.5268, 0.2783], ["Al", 0.7373, 0.9116, 0.6564], ["O", 0.5883, 0.2675, 0.6371], ["O", 0.7686, 0.7257, 0.5921], ["Si", 0.1647, 0.1337, 0.7769], ["O", 0.5696, 0.3195, 0.4285], ["O", 0.633, 0.7523, 0.6533], ["O", 0.0147, 0.6048, 0.7012], ["O", 0.5248, 0.7639, 0.5281], ["Al", 0.97, 0.7053, 0.7247], ["O", 0.5847, 0.2829, 0.8842], ["O", 0.4965, 0.6466, 0.8341], ["O", 0.5051, 0.991, 0.6638], ["O", 0.6248, 0.1261, 0.2548], ["O", 0.3619, 0.9748, 0.2207], ["Si", 0.8629, 0.0355, 0.493], ["O", 0.5868, 0.8924, 0.8029], ["O", 0.2259, 0.9487, 0.3312], ["O", 0.1563, 0.1963, 0.8262], ["O", 0.1015, 0.1568, 0.3861], ["Al", 0.3208, 0.6869, 0.2697], ["O", 0.6844, 0.76, 0.3294], ["O", 0.524, 0.4225, 0.4989], ["O", 0.7645, 0.4231, 0.288], ["O", 0.1019, 0.0673, 0.3017], ["Si", 0.8772, 0.2471, 0.341], ["O", 0.0586, 0.2552, 0.8951], ["O", 0.2507, 0.7286, 0.2247], ["O", 0.5221, 0.8948, 0.4536], ["O", 0.9347, 0.7879, 0.448], ["O", 0.2475, 0.0561, 0.4046], ["O", 0.7235, 0.6194, 0.8118], ["Al", 0.778, 0.3533, 0.5349], ["O", 0.9321, 0.6485, 0.6026], ["Si", 0.4275, 0.8046, 0.4124], ["O", 0.9657, 0.8528, 0.3365], ["O", 0.3752, 0.5067, 0.3452], ["O", 0.7441, 0.3996, 0.8173], ["O", 0.3388, 0.6745, 0.4398], ["Si", 0.5949, 0.8909, 0.499], ["O", 0.9629, 0.8122, 0.537], ["O", 0.508, 0.7906, 0.3714], ["Si", 0.5673, 0.3589, 0.5376], ["O", 0.6519, 0.1538, 0.8311], ["Si", 0.6238, 0.0723, 0.6969], ["O", 0.6483, 0.9481, 0.3051], ["O", 0.4103, 0.9675, 0.811], ["O", 0.5759, 0.1005, 0.7447], ["Si", 0.8728, 0.7054, 0.8269], ["O", 0.2452, 0.5857, 0.6698], ["O", 0.0177, 0.0406, 0.7639], ["O", 0.8578, 0.1264, 0.4535], ["Al", 0.0433, 0.6509, 0.8366], ["Si", 0.1555, 0.4448, 0.6899], ["O", 0.2634, 0.7697, 0.3085], ["O", 0.9082, 0.0623, 0.8371], ["O", 0.8017, 0.6475, 0.2805], ["O", 0.0618, 0.529, 0.8183], ["O", 0.5238, 0.4199, 0.8295], ["O", 0.9626, 0.6929, 0.7858], ["O", 0.8629, 0.1042, 0.5424], ["Si", 0.0065, 0.8872, 0.4884], ["Si", 0.7079, 0.2921, 0.8562], ["O", 0.1286, 0.0965, 0.6683], ["O", 0.7825, 0.4207, 0.681], ["O", 0.6201, 0.0076, 0.5337], ["O", 0.344, 0.8643, 0.3923], ["O", 0.1517, 0.4519, 0.7462], ["O", 0.9114, 0.393, 0.7514], ["O", 0.9386, 0.5028, 0.5337], ["O", 0.873, 0.4123, 0.612], ["Si", 0.7112, 0.5156, 0.6901], ["O", 0.6342, 0.5296, 0.647], ["Si", 0.7361, 0.0808, 0.5697], ["O", 0.7311, 0.9049, 0.4882], ["Al", 0.6995, 0.3061, 0.2435], ["O", 0.7824, 0.8911, 0.7673], ["Si", 0.5572, 0.2004, 0.4574], ["O", 0.0854, 0.8465, 0.2616], ["Si", 0.5919, 0.4566, 0.4475], ["Si", 0.903, 0.9607, 0.8004], ["Si", 0.7354, 0.2954, 0.633], ["Al", 0.8104, 0.7329, 0.3346], ["O", 0.3549, 0.6764, 0.591], ["Si", 0.2901, 0.4404, 0.2978], ["Si", 0.2703, 0.5391, 0.4656], ["Si", 0.2071, 0.9392, 0.7365], ["Si", 0.2496, 0.6692, 0.6252], ["Al", 0.5006, 0.1061, 0.2153], ["O", 0.6754, 0.9693, 0.7093], ["H", 0.7786, 0.5547, 0.2847], ["H", 0.3326, 0.8839, 0.2167], ["H", 0.8832, 0.6889, 0.2648], ["H", 0.4563, 0.4809, 0.2537], ["H", 0.8419, 0.3571, 0.9166], ["H", 0.9931, 0.2508, 0.9149], ["H", 0.2688, 0.2102, 0.8569], ["H", 0.6836, 0.5719, 0.9208]]}, "definitions": "The barrier for holes is the channel's valence edge less the insulator's, and that for electrons is the insulator's conduction edge less the channel's. By our own rule, the glass's valence edge passes over one filled level for every 20 anions, which in oxides usually puts it 0.2 to 0.7 eV under the highest, and with nitrogen can put it further. Its conduction edge passes over up to as many empty levels that are spread over fewer than ten atoms.", "run_times": ["r²SCAN and HSE06 on the channel in our DFT code, 2 runs (3 to 12 atoms): 17 to 235 s each on 16 vCPUs (AMD EPYC, Intel Xeon).", "melt, quench and vibrations of the glass with PET-MAD, 6 runs (116 atoms): 2,184 to 2,346 s each on 4 vCPUs (AMD EPYC).", "r²SCAN relaxation of the glass in our DFT code, 6 runs (116 atoms): 107 to 225 s each on 16 vCPUs (AMD EPYC, Intel Xeon).", "levels of the glass in our DFT code, once with HSE06 and twice with dielectric-dependent PBE0, 6 runs (116 atoms): 189 to 423 s each on 16 vCPUs (AMD EPYC).", "melt and quench of the film with PET-MAD, 16 runs (186 atoms): 1,170 to 4,324 s each on 4 vCPUs (AMD EPYC, Intel Xeon).", "relaxation of the sheet on the film with PET-MAD and D3, 16 runs (222 atoms): 430 to 1,488 s each on 4 vCPUs (AMD EPYC, Intel Xeon).", "r²SCAN+rVV10 relaxation of the stack in our DFT code, 16 runs (222 atoms): 100 to 202 s each on 16 vCPUs (AMD EPYC, Intel Xeon)."]}